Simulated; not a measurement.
{"formula": "Rb2KLaCl6", "space_group": "P2_1/c", "property": "spin–orbit splittings at the band edges", "method": {"name": "r²SCAN with spin–orbit coupling", "program": "dft", "known_error": "In our tests on 11 semiconductors with no atom heavier than tellurium, r²SCAN's split-off energies were typically 5% under the measured ones (in Carrier and Wei, arXiv:cond-mat/0403409), while its gaps are usually too narrow, and its spin splittings have had only one test against measurement (Sakano et al., arXiv:1205.3005)."}, "notes": ["The bands, and so the gap, were made self-consistent with spin–orbit coupling, with no atom moved.", "The crystal has an inversion, which with time reversal keeps every level twofold, so no band's spins are split.", "Coordinates of k are in the reciprocal axes of the conventional cell.", "The remaining notes are on the crystal's structure and ground state.", "The gap of a halide in r²SCAN+rVV10 is typically 25 to 35% too narrow, by our tests."], "structure": {"cell": {"a": 7.554, "b": 8.161, "c": 13.017, "beta": 123.31}, "sites": [["Rb", "4e", 0.2147, 0.0786, 0.7457], ["K", "2a", 0, 0, 0], ["La", "2d", 0.5, 0, 0.5], ["Cl", "4e", 0.1465, 0.1813, 0.4466], ["Cl", "4e", 0.2587, 0.7133, 0.4332], ["Cl", "4e", 0.3834, 0.0483, 0.2594]], "relaxed_in": "r²SCAN+rVV10", "starting_structure": "a calculated one from the Alexandria database"}, "values": {"r²SCAN_gap_without_the_coupling_eV": 5.42, "r²SCAN_gap_with_the_coupling_eV": 5.34, "valence_top_at": "zone-boundary point k = (0.5, 0, 0)", "conduction_bottom_at": "zone-boundary point k = (0.5, 0, 0)", "valence_spin_splitting_meV": 0, "valence_spin_splitting_coefficient_α_eV_Å": 0, "conduction_spin_splitting_meV": 0, "conduction_spin_splitting_coefficient_α_eV_Å": 0}, "ground_state": {"method": "r²SCAN+rVV10", "program": "dft", "energy_above_hull_meV_per_atom": 45, "magnetic_order": "none"}, "notes_on_the_results": {"notes": ["Without the coupling, neither edge is a threefold level that lies clear of the other bands, so no split-off energy is given."]}, "run_times": {"this_property": ["r²SCAN single point (20 atoms, 18 k-points): 7 s on 4 vCPUs (AMD EPYC).", "r²SCAN single point (20 atoms, 60 k-points): 12 s on 16 vCPUs (Intel Xeon).", "r²SCAN single point with band energies, 2 runs (20 atoms, 18 k-points): 18 s (bands at 42 k-points) and 22 s (bands at 70 k-points) on 16 vCPUs (Intel Xeon).", "r²SCAN+SOC single point with band energies (20 atoms, 18 k-points, with a search for the band edges over many further k-points): 31 s on 16 vCPUs (Intel Xeon).", "Together these used 23 vCPU-minutes."]}}